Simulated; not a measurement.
{"formula": "Ba3Mg9Ag2", "space_group": "Immm", "property": "electric field gradients and quadrupole couplings", "method": {"name": "r²SCAN", "program": "dft", "known_error": "In our tests on 74 crystals, 83 quadrupole couplings of various elements lay typically 10% from the measured ones, and within 25% four times in five, though small ones can be far off."}, "notes": ["The gradients are for atoms at rest. Vzz is the tensor's principal value of largest size. A coupling is the size of eQVzz/h, for the isotope's tabulated quadrupole moment Q (Stone, IAEA, INDC(NDS)-0833, 2021). A site's number counts its element's sites in the structure's order."], "caution": "Some of these results are doubtful; see the notes after them.", "values": {"sites": {"Ba1": {"Vzz_1e21_V_per_m2": 3.12, "asymmetry": 0.88, "isotope": "137Ba", "quadrupole_coupling_size_MHz": 17.8, "highest_NQR_line_MHz": 9.98}, "Ba2": {"Vzz_1e21_V_per_m2": -5.9, "asymmetry": 0.37, "isotope": "137Ba", "quadrupole_coupling_size_MHz": 33.6, "highest_NQR_line_MHz": 17.2}, "Mg1": {"Vzz_1e21_V_per_m2": 1.26, "asymmetry": 0.16, "Vzz_axis": "along a", "isotope": "25Mg", "quadrupole_coupling_size_MHz": 6.04, "highest_NQR_line_MHz": 1.8}, "Mg2": {"Vzz_1e21_V_per_m2": 1.05, "asymmetry": 0.51, "Vzz_axis": "at 62° to its shortest bond (to Mg)", "isotope": "25Mg", "quadrupole_coupling_size_MHz": 5.03, "highest_NQR_line_MHz": 1.44}, "Mg3": {"Vzz_1e21_V_per_m2": -0.64, "asymmetry": 0.41, "Vzz_axis": "at 14° to its shortest bond (to Ag)", "isotope": "25Mg", "quadrupole_coupling_size_MHz": 3.06, "highest_NQR_line_MHz": 0.89}, "Ag": {"Vzz_1e21_V_per_m2": 6.12, "asymmetry": 0.86}}}, "structure": {"cell": {"a": 5.122, "b": 11.328, "c": 14.383}, "sites": [["Ba", "2a", 0, 0, 0], ["Ba", "4i", 0, 0, 0.3112], ["Mg", "2d", 0.5, 0, 0.5], ["Mg", "8l", 0, 0.2827, 0.1103], ["Mg", "8l", 0, 0.3449, 0.3275], ["Ag", "4h", 0, 0.2197, 0.5]], "relaxed_in": "r²SCAN", "starting_structure": "a calculated one from the Alexandria database"}, "ground_state": {"method": "r²SCAN", "program": "dft", "energy_above_hull_meV_per_atom": 95, "magnetic_order": "none"}, "notes_on_the_results": {"notes": ["At Ba1, Ba2 and Ag, a coarser mesh of k-points may change the gradient by up to a quarter, or by 0.04 × 10²¹ V/m² where it is small.", "Where the asymmetry is near 1, Vzz's sign and axis say little."]}, "run_times": {"this_property": ["r²SCAN single point with electric field gradients, 2 runs (14 atoms): 15 s (288 k-points) and 22 s (432 k-points) on 16 vCPUs (Intel Xeon)."]}}